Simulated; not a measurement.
{"formula": "HgCdO2", "space_group": "R-3m", "property": "point defect", "of": {"defect": "Cd on Hg's site"}, "method": {"name": "HSE06 supercell at one k-point, with the atoms held where r²SCAN left them after a search in PBEsol, and corrected for its size", "program": "VASP 6.6.1, with our DFT code for the band gap and the permittivities, and pydefect 0.10.1 for the correction"}, "notes": ["Charges from +2 to −2 were calculated, in a supercell of 48 atoms whose images lie 9.6 Å apart. There, at one mean-value k-point, away from Γ, VASP relaxed 13 defect structures with PBEsol, and then, with r²SCAN, the best at each charge that the defect held. A relaxation stops, often at its first step in the second functional, once it is predicted to gain under 4 meV more in the first or 8 meV in the second, and that gain is counted. One that runs out of steps may have up to 50 meV left. The size correction (after Kumagai and Oba) uses a static permittivity of 7.4 to 10.5 by axis.", "An electron that might trap itself beside it wasn't sought. Only the nearest neighbours are listed, so longer bonds may be left out.", "The remaining notes are on the crystal's structure and ground state.", "The gap of an oxide of Zn, Cd, In or tetravalent Sn in r²SCAN is often half the real one."], "structure": {"cell": {"a": 3.49, "c": 18.682}, "sites": [["Hg", "3a", 0, 0, 0], ["Cd", "3b", 0, 0, 0.5], ["O", "6c", 0, 0, 0.1057]], "relaxed_in": "r²SCAN", "starting_structure": "a calculated one from the Materials Project"}, "values": {"host_band_gap_eV": 1.92, "stable_charges": [0], "transition_levels": []}, "ground_state": {"method": "r²SCAN", "program": "our DFT code", "energy_above_hull_meV_per_atom": 0, "magnetic_order": "none"}, "notes_on_the_results": {"notes": ["VASP then ran HSE06 on one of the defect's structures and on the perfect cell, with the atoms held. Those are the states that were stable in r²SCAN or might become so, and the hybrid hasn't tested any other charge. The valence-band top is the perfect cell's highest level, moved by r²SCAN's step from its k-point to the true top, and the gap of 1.9 eV is HSE06's by our DFT code. These values leave out spin–orbit coupling, which widens the ground state's gap by 0.04 eV.", "The defect is neutral at every Fermi level, with no level found in the gap. No positive state was found to be stable in the gap. No negative state was found to be stable in the gap.", "Counting from the valence-band top, the study from r²SCAN's energies, in the same gap, has no level in the gap.", "At a charge of 0, it has 2 O at 1.98 Å, where Hg had 2 O at 1.97 Å."], "on_the_method": {"known_error": "This sort of defect wasn't checked systematically, but donors' levels deeper than 0.1 eV were 0.3 eV from measured ones on average, and anion vacancies' 0.5 eV."}}, "run_times": {"this_property": ["Our DFT code, HSE06 single point (4 atoms, 256 k-points): 15 s on 16 vCPUs (AMD EPYC).", "Our DFT code, r²SCAN single point with band energies (4 atoms, 432 k-points, bands at 4 k-points): 5 s on 4 vCPUs (AMD EPYC).", "Our DFT code, r²SCAN DFPT Γ-point phonons, permittivity and Born charges with their ground state (4 atoms, 432 k-points, 1,372-point k-mesh for the density and further k-points of its own for the field's response): 41 s on 16 vCPUs (AMD EPYC).", "pydefect, finite-size charge corrections, 12 runs: 2 to 3 s each on 4 vCPUs (AMD EPYC), summing to 29 s.", "Its runs, timed or not, include those on the perfect crystal, and the semilocal search for the defect's structures."]}}